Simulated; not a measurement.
{"series": "The resistance of the Σ57 (774)[1-10] symmetric tilt boundary in cubic conductors", "what_changes": "the conductor, and with it any crystal structure and the boundary's lowest form, such as which element lies on its plane", "about": "These values are gathered from the members' own records, and the series may have further members that aren't given here. A pair of members is compared in the methods that have both. The methods disagree on it if two put it in opposite orders, each by more than any stated margin, and it's otherwise too close to tell if one is within that margin. Signs are counted likewise. A percentage is null where the mean size is within the margin. Agreement between methods doesn't show that they're right.", "quantities": [{"quantity": "the specific resistance at 300 K, in fΩ m²", "methods_and_checks": [{"for": ["Mo (bcc)", "Nb (bcc)"], "about": "Landauer transmission from plane-wave DFT, in r²SCAN, PBEsol and LAK (the meta-GGA of Lebeda, Aschebrock and Kümmel), across one flat, ordered boundary that r²SCAN relaxed from potentials' proposals. The resistance leaves out the perfect crystals' ballistic one. This method missed its lab check. As a share of what measured polycrystals show for each boundary crossed, which is itself uncertain by up to twofold, the median resistance of clean coincidence boundaries was about 90% in Al, 20% in Cu and 20% in Ni. Against less certain measurements it was about 50% in Au and 80% in Mo. Aluminium's coherent twin resisted 9 times as much as in its one measurement, in each of two programs. Earlier studies by this method missed too, as real boundaries in bulk metals resisted more than the calculated ones."}, {"for": ["Ta (bcc)", "W (bcc)"], "about": "Landauer transmission from plane-wave DFT, in r²SCAN, PBEsol, LAK (the meta-GGA of Lebeda, Aschebrock and Kümmel) and PBEsol+SOC (with spin–orbit coupling), across one flat, ordered boundary that r²SCAN relaxed from potentials' proposals. The resistance leaves out the perfect crystals' ballistic one. This method missed its lab check. As a share of what measured polycrystals show for each boundary crossed, which is itself uncertain by up to twofold, the median resistance of clean coincidence boundaries was about 90% in Al, 20% in Cu and 20% in Ni. Against less certain measurements it was about 50% in Au and 80% in Mo. Aluminium's coherent twin resisted 9 times as much as in its one measurement, in each of two programs. Earlier studies by this method missed too, as real boundaries in bulk metals resisted more than the calculated ones."}], "members": [{"member": "Mo (bcc)", "r²SCAN": 0.922, "PBEsol": 0.873, "LAK": 0.981}, {"member": "Nb (bcc)", "note": "In the transmission's longer slab r²SCAN leaves a force of 0.13 eV/Å on a relaxed atom.", "r²SCAN": 0.549, "PBEsol": 0.535, "LAK": 0.563}, {"member": "Ta (bcc)", "note": "In the transmission's longer slab r²SCAN leaves a force of 0.12 eV/Å on a relaxed atom.", "r²SCAN": 0.667, "PBEsol": 0.618, "LAK": 0.753, "PBEsol+SOC": 0.633}, {"member": "W (bcc)", "note": "In the transmission's longer slab r²SCAN leaves a force of 0.13 eV/Å on a relaxed atom.", "r²SCAN": 1.59, "PBEsol": 1.45, "LAK": 1.84, "PBEsol+SOC": 1.62}], "agreement": {"margin": 0.02, "all methods": {"on_each_member's_sign": {"agree": 4, "disagree": 0}, "on_each_pair's_order": {"agree": 6, "disagree": 0}}, "PBEsol against r²SCAN": {"on_each_member's_sign": {"agree": 4, "disagree": 0}, "on_each_pair's_order": {"agree": 6, "disagree": 0}, "mean_difference": -0.063, "mean_absolute_difference_as_percent_of_the_mean_size": 6.8, "mean_absolute_difference_in_changes_between_members_as_percent_of_their_mean_size": 11.2}, "LAK against r²SCAN": {"on_each_member's_sign": {"agree": 4, "disagree": 0}, "on_each_pair's_order": {"agree": 6, "disagree": 0}, "mean_difference": 0.102, "mean_absolute_difference_as_percent_of_the_mean_size": 11.0, "mean_absolute_difference_in_changes_between_members_as_percent_of_their_mean_size": 21.8}, "PBEsol+SOC against r²SCAN": {"on_each_member's_sign": {"agree": 2, "disagree": 0}, "on_each_pair's_order": {"agree": 1, "disagree": 0}, "mean_difference": -0.002, "mean_absolute_difference_as_percent_of_the_mean_size": 2.8, "mean_absolute_difference_in_changes_between_members_as_percent_of_their_mean_size": 6.9}}}]}